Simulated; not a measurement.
{"formula": "ZrTi2NiPd3As4", "space_group": "Pm", "property": "band gap", "method": {"name": "HSE06, without phonons or spin–orbit coupling", "program": "dft", "known_error": "In our tests HSE06 closed several narrow gaps, of up to 0.3 eV, and an optical one of 0.75 eV. A zero can also be false where the real crystal has a lower symmetry."}, "structure": {"cell": {"a": 6.421, "b": 3.784, "c": 7.561, "beta": 92.36}, "sites": [["Zr", "1a", 0, 0, 0], ["Ti", "1a", 0.4991, 0, 0.1267], ["Ti", "1b", 0.9219, 0.5, 0.6276], ["Ni", "1b", 0.3101, 0.5, 0.8745], ["Pd", "1a", 0.1025, 0, 0.3823], ["Pd", "1a", 0.5985, 0, 0.7408], ["Pd", "1b", 0.8221, 0.5, 0.2552], ["As", "1a", 0.206, 0, 0.6983], ["As", "1a", 0.6837, 0, 0.4316], ["As", "1b", 0.2407, 0.5, 0.1872], ["As", "1b", 0.6936, 0.5, 0.9371]], "relaxed_in": "r²SCAN", "starting_structure": "a calculated one from the Open Quantum Materials Database"}, "values": {"band_gap_eV": 0.0}, "ground_state": {"method": "r²SCAN", "program": "dft", "energy_above_hull_meV_per_atom": 31, "band_gap_eV": 0.0, "magnetic_order": "none"}, "notes_on_the_results": {"notes": ["The valence and conduction bands overlap, by at least 0.45 eV."]}, "run_times": {"this_property": ["HSE06 single point with band energies (11 atoms, 105 k-points, bands at 14 k-points): 58 s on 16 vCPUs (AMD EPYC)."]}}